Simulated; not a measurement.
{"material": "amorphous Hf₅₈Sr₂₉Al₇Zr₆ oxide", "family": "amorphous high-κ oxides", "design": {"base": "Hf", "second": "Al", "second_percent": 7, "third": "Zr", "third_percent": 6, "fourth": "Sr", "fourth_percent": 29, "nitrogen": 0}, "nominal_atomic_percent": {"Al": 2.62, "Hf": 21.68, "O": 62.62, "Sr": 10.84, "Zr": 2.24}, "method": "One cell of this glass, which learned potentials quenched from the melt and DFT then relaxed. One cell's values scatter about the glass's. Springs kept the hot anions from pairing. So fast a quench leaves more disorder than a real glass has, and the composition may really crystallise or unmix. VASP then calculated the cells in r²SCAN+rVV10 at one k-point, without spin. A learned potential proposes how the ions follow a strain or a field, and directions in which it slides are pinned. That can leave one cell's modulus a fifth too high. The moduli are Voigt's averages, an upper bound. Neighbours are counted within 1.32 times the cation's usual distance to its three nearest anions, and their means are over the cations. The mean bond length averages each kind of bond's median. The formation energy is from the elements' crystals and molecules, with no correction. The electrons' responses are plain r²SCAN's. The spectrum is of independent electrons on a finer mesh, with the empty bands raised by HSE06's shift. Tauc's line is fitted where α is 30,000 to 200,000 per cm, and no gap is given where it ends well below the cells' lowest transitions. The index is at 633 nm, from ε∞ in a finite field, with that spectrum's dispersion.", "check_against_measurements": {"summary": "Against measurements on dense films and bulk glasses of oxides and oxynitrides, this method's mean error, and its root-mean-square error in a change, were: density 1% low and 5% (45 cases); Young's modulus 18% low and 21% (29 cases); index 1% high and 3% (34 cases); dielectric constant κ 3% low and 37% (76 cases); Tauc gap 13% low and 23% (31 cases, and 1 with no value). Over amorphous materials of all sorts, they were 1% high and 2% for 50 bond lengths, and 1% high and 13% for 53 coordination numbers. No formation energy or thermal conductivity was compared.", "properties": {"density": {"bar": "met", "least_change_taken_as_resolved": "12%"}, "Young's modulus": {"bar": "missed, with an error in a change of 21% (23% among films), against a bar of 11% and 64% for predicting no change", "least_change_taken_as_resolved": "26%"}, "refractive index": {"bar": "missed, with an error in a change of 4.1% among films, against a bar of 3.5% and 19% for predicting no change", "least_change_taken_as_resolved": "7%"}, "dielectric constant κ": {"bar": "missed, with an error in a change of 37% (45% among films), against a bar of 15% and 90% for predicting no change", "least_change_taken_as_resolved": "57%"}, "Tauc gap": {"bar": "missed, with an error in a change of 23%, against a bar of 9% and 39% for predicting no change", "least_change_taken_as_resolved": "26%"}, "mean bond length": {"bar": "missed, with an error in a change of 2.7% among films, against a bar of 2% and 22% for predicting no change", "least_change_taken_as_resolved": "4%"}, "mean coordination number": {"bar": "missed, with an error in a change of 13% (15% among films), against a bar of 10% and 69% for predicting no change", "least_change_taken_as_resolved": "17%"}}}, "atoms_in_the_cell": {"Al": 2, "Hf": 22, "O": 62, "Sr": 11, "Zr": 2}, "density_g_per_cm3": 7.302, "youngs_modulus_gpa": 117.936, "mean_coordination": 6.108, "mean_bond_length_angstrom": 2.238, "formation_energy_ev_per_atom": -3.595, "static_dielectric_constant": 15.08, "refractive_index": 1.959, "tauc_gap_ev": 5.546, "bulk_modulus_gpa": 107.59, "shear_modulus_gpa": 44.764, "electronic_dielectric_constant": 3.732, "hse06_gap_between_levels_at_gamma_ev": 5.285, "failures": [], "structure_from_the_learned_potential": {"cubic_cell_side_angstrom": 11.188, "positions_angstrom": {"Al": [[3.792, 3.373, 3.679], [1.228, 1.726, 2.158]], "Hf": [[8.974, 8.903, 9.037], [9.606, 1.121, 6.92], [7.928, 9.639, 6.139], [6.289, 8.847, 3.031], [7.081, 3.204, 2.187], [1.724, 1.904, 5.138], [5.217, 5.745, 2.331], [5.496, 9.175, 11.042], [1.424, 7.521, 2.663], [4.205, 6.513, 5.34], [1.705, 4.662, 0.464], [10.845, 3.983, 6.254], [2.856, 1.042, 10.239], [10.209, 5.845, 9.093], [10.741, 4.342, 2.973], [0.869, 7.339, 6.596], [9.58, 7.113, 3.85], [8.384, 3.233, 8.942], [2.065, 10.923, 7.519], [3.107, 9.526, 4.546], [8.128, 0.049, 0.325], [5.153, 9.096, 7.714]], "O": [[1.378, 3.017, 6.743], [5.477, 7.166, 3.808], [0.759, 3.726, 4.5], [0.237, 1.198, 3.55], [8.736, 4.908, 7.755], [2.207, 3.061, 10.436], [1.738, 9.694, 3.166], [2.626, 2.178, 3.089], [6.06, 10.712, 7.093], [1.176, 5.511, 2.261], [6.457, 3.632, 9.333], [0.441, 0.594, 6.385], [6.6, 10.1, 1.377], [1.54, 9.225, 6.257], [1.206, 0.18, 9.304], [1.936, 7.924, 0.818], [7.237, 2.005, 3.879], [6.972, 1.602, 0.981], [3.281, 9.49, 8.279], [9.516, 9.825, 10.685], [3.729, 2.735, 5.305], [10.699, 7.91, 8.335], [8.644, 7.023, 9.765], [2.653, 6.463, 6.752], [6.872, 4.981, 3.205], [6.346, 4.729, 0.746], [9.759, 5.85, 2.241], [9.029, 0.044, 5.208], [8.006, 7.883, 2.868], [3.464, 1.115, 8.278], [4.172, 5.216, 9.385], [5.608, 7.575, 1.223], [1.661, 0.752, 0.79], [4.098, 10.552, 10.92], [4.593, 1.996, 10.743], [6.866, 9.962, 4.539], [6.974, 10.057, 9.986], [4.583, 10.166, 3.406], [5.072, 3.055, 2.536], [7.765, 2.019, 7.336], [9.721, 5.154, 4.767], [4.541, 8.47, 5.959], [9.105, 10.451, 7.689], [7.266, 8.376, 7.638], [5.431, 5.387, 6.406], [2.931, 0.176, 5.56], [8.626, 1.427, 10.052], [9.549, 4.295, 10.245], [0.358, 7.108, 4.746], [9.164, 3.104, 2.504], [5.169, 7.968, 9.465], [2.896, 7.57, 4.046], [10.743, 8.32, 2.657], [9.385, 0.201, 1.9], [0.511, 3.19, 1.415], [0.154, 5.556, 7.407], [10.286, 2.697, 8.004], [3.649, 5.064, 0.931], [3.892, 5.11, 3.791], [9.651, 2.522, 5.382], [9.244, 8.365, 5.446], [0.788, 5.711, 10.237]], "Sr": [[7.497, 4.155, 5.497], [10.997, 2.104, 10.347], [8.099, 6.501, 0.839], [3.38, 3.945, 7.489], [2.756, 7.326, 9.743], [5.447, 0.788, 5.181], [11.038, 9.987, 4.601], [4.719, 0.749, 1.73], [0.367, 9.857, 0.812], [6.076, 1.05, 8.969], [6.508, 6.062, 8.484]], "Zr": [[4.861, 3.982, 10.714], [9.179, 1.342, 3.601]]}}, "structure_relaxed_by_dft": {"cubic_cell_side_angstrom": 11.164, "positions_angstrom": {"Al": [[3.791, 3.363, 3.673], [1.228, 1.722, 2.158]], "Hf": [[8.942, 8.893, 9.029], [9.589, 1.112, 6.9], [7.91, 9.615, 6.131], [6.261, 8.833, 3.026], [7.088, 3.209, 2.156], [1.722, 1.898, 5.131], [5.201, 5.728, 2.335], [5.481, 9.148, 11.029], [1.431, 7.51, 2.661], [4.191, 6.494, 5.33], [1.699, 4.669, 0.473], [10.82, 3.972, 6.253], [2.85, 1.046, 10.214], [10.178, 5.839, 9.067], [10.723, 4.332, 2.977], [0.843, 7.325, 6.577], [9.557, 7.096, 3.834], [8.353, 3.224, 8.912], [2.053, 10.902, 7.502], [3.101, 9.503, 4.552], [8.111, 0.032, 0.327], [5.148, 9.07, 7.702]], "O": [[1.378, 3.0, 6.744], [5.467, 7.148, 3.812], [0.774, 3.724, 4.505], [0.233, 1.206, 3.546], [8.726, 4.894, 7.722], [2.225, 3.071, 10.422], [1.736, 9.668, 3.158], [2.635, 2.157, 3.087], [6.063, 10.683, 7.082], [1.164, 5.501, 2.267], [6.42, 3.613, 9.307], [0.43, 0.588, 6.358], [6.583, 10.089, 1.371], [1.533, 9.207, 6.239], [1.187, 0.194, 9.278], [1.947, 7.888, 0.802], [7.215, 2.005, 3.853], [6.959, 1.601, 0.958], [3.27, 9.469, 8.261], [9.505, 9.799, 10.677], [3.734, 2.723, 5.299], [10.676, 7.896, 8.313], [8.615, 7.01, 9.744], [2.639, 6.461, 6.739], [6.882, 4.982, 3.192], [6.339, 4.727, 0.734], [9.727, 5.827, 2.233], [9.002, 0.034, 5.198], [7.989, 7.886, 2.865], [3.459, 1.116, 8.252], [4.154, 5.226, 9.377], [5.588, 7.563, 1.229], [1.665, 0.762, 0.785], [4.084, 10.53, 10.885], [4.586, 1.982, 10.724], [6.858, 9.943, 4.528], [6.98, 10.01, 9.964], [4.575, 10.148, 3.404], [5.064, 3.087, 2.512], [7.736, 2.014, 7.306], [9.713, 5.146, 4.763], [4.532, 8.455, 5.945], [9.09, 10.428, 7.679], [7.241, 8.345, 7.624], [5.417, 5.363, 6.403], [2.933, 0.173, 5.56], [8.6, 1.418, 10.018], [9.509, 4.285, 10.222], [0.366, 7.103, 4.71], [9.152, 3.093, 2.492], [5.158, 7.948, 9.45], [2.903, 7.547, 4.032], [10.716, 8.294, 2.628], [9.379, 0.2, 1.889], [0.521, 3.188, 1.417], [0.163, 5.544, 7.397], [10.263, 2.69, 7.985], [3.638, 5.059, 0.948], [3.874, 5.096, 3.798], [9.632, 2.516, 5.363], [9.23, 8.332, 5.451], [0.763, 5.702, 10.22]], "Sr": [[7.479, 4.146, 5.476], [10.966, 2.108, 10.334], [8.079, 6.506, 0.844], [3.386, 3.921, 7.485], [2.735, 7.307, 9.687], [5.45, 0.792, 5.18], [11.008, 9.958, 4.571], [4.704, 0.756, 1.734], [0.39, 9.832, 0.798], [6.062, 1.047, 8.955], [6.485, 6.045, 8.479]], "Zr": [[4.837, 3.974, 10.702], [9.156, 1.331, 3.593]]}}, "run_times": ["melt and quench on the learned potential PET-MAD-S 1.6, 6 runs (99 atoms): 5,068 to 9,404 s each on 4 vCPUs (AMD EPYC).", "r²SCAN+rVV10 relaxation in VASP, 6 runs (99 atoms): 296 to 876 s each on 16 vCPUs (Intel Xeon).", "r²SCAN response to a field in VASP, 4 runs (99 atoms): 1,063 to 2,208 s each on 16 vCPUs (AMD EPYC, Intel Xeon).", "r²SCAN+rVV10 force constants in VASP, 4 runs (99 atoms): 780 to 1,617 s each on 16 vCPUs (AMD EPYC).", "r²SCAN+rVV10 elastic constants in VASP, 6 runs (99 atoms): 918 to 1,954 s each on 16 vCPUs (AMD EPYC, Intel Xeon).", "HSE06 levels in VASP, 4 runs (99 atoms): 208 to 279 s each on 16 vCPUs (AMD EPYC, Intel Xeon).", "r²SCAN optical spectrum in VASP, 4 runs (99 atoms): 511 to 1,032 s each on 16 vCPUs (AMD EPYC, Intel Xeon)."]}